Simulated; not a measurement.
{"formula": "C12H10Cl2N2", "space_group": "P2_1/c", "property": "band gap", "method": {"name": "HSE06, without phonons or spin–orbit coupling, but for the values that name the coupling", "program": "dft", "known_error": "In our tests on crystals of molecules or rare-gas atoms, HSE06's gap was 2 to 4.6 eV narrower than our G₀W₀'s and 3.8 narrower than one measured band gap, though 0.3 above one edge of absorption."}, "notes": ["Coordinates of k are in the reciprocal axes of the conventional cell."], "structure": {"cell": {"a": 11.689, "b": 4.246, "c": 10.745, "beta": 92.98}, "sites": [["C", "4e", 0.0546, 0.0189, 0.4688], ["C", "4e", 0.0604, 0.2094, 0.3634], ["C", "4e", 0.1636, 0.2344, 0.3063], ["C", "4e", 0.2445, 0.6142, 0.962], ["C", "4e", 0.2576, 0.068, 0.3558], ["C", "4e", 0.3421, 0.7001, 0.5191], ["H", "4e", 0.0156, 0.6671, 0.6713], ["H", "4e", 0.1708, 0.118, 0.7245], ["H", "4e", 0.312, 0.4889, 0.5641], ["H", "4e", 0.3399, 0.0789, 0.314], ["H", "4e", 0.4061, 0.6444, 0.4525], ["N", "4e", 0.1456, 0.6375, 0.0179], ["Cl", "4e", 0.418, 0.5768, 0.1428]], "relaxed_in": "r²SCAN+rVV10", "starting_structure": "a measured one from the Crystallography Open Database"}, "values": {"band_gap_eV": 4.03, "gap_type": "direct", "valence_top_at": "zone-boundary point k = (0.5, 0, 0)", "conduction_bottom_at": "zone-boundary point k = (0.5, 0, 0)", "least_direct_gap_eV": 4.03, "band_gap_with_spin_orbit_eV": 4.03}, "ground_state": {"method": "r²SCAN+rVV10", "program": "dft", "energy_above_hull_meV_per_atom": 293, "band_gap_eV": 3.29, "magnetic_order": "none"}, "notes_on_the_results": {"notes": ["The conduction bands are as low at a point near k = (0.15, 0, 0.04), to within 0.01 eV.", "Spin–orbit coupling doesn't change the gap in r²SCAN on this structure, and so is taken not to change HSE06's."]}, "run_times": {"this_property": ["HSE06 single point with band energies (52 atoms, 12 k-points, bands at 5 k-points): 34 s on 16 vCPUs (Intel Xeon).", "r²SCAN single point, 2 runs (52 atoms): 6 s (20 k-points) and 12 s (84 k-points) on 16 vCPUs (Intel Xeon).", "r²SCAN single point with band energies, 3 runs (52 atoms, 20 k-points): from 10 s (bands at 10 k-points) to 15 s (bands at 21 k-points) on 16 vCPUs (Intel Xeon), summing to 39 s.", "r²SCAN+SOC single point with band energies (52 atoms, 20 k-points, with a search for the band edges over many further k-points): 27 s on 16 vCPUs (Intel Xeon).", "Together these used 31 vCPU-minutes.", "Of these, the runs added for a study of the band edges with spin–orbit coupling (methods run: r²SCAN, r²SCAN+SOC) used 22 vCPU-minutes.", "A calculation may also rest on runs that weren't added for it."]}}